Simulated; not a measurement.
{"material": "amorphous SmTaO₄ on 4H-SiC", "family": "amorphous insulators on GaN and silicon carbide", "design": {"channel": "4H-SiC", "host": "Ta", "guest": "Sm", "share": 0.5, "nitrogen": 0}, "what": "one cell of amorphous SmTaO₄", "formula": "Sm16Ta16O64", "method": "Quenched from the melt with the learned potential PET-MAD, which also gave the vibrations, and relaxed with its cell in r²SCAN (our DFT code). The gap with vibrations is from one snapshot, so its difference from the gap at rest is noisy. A gap is at Γ. It passes over one filled level for every 20 anions, and up to as many empty ones that are spread over fewer than ten atoms. The optical permittivity is from r²SCAN in VASP.", "check_against_measurements": {"summary": "Barriers for holes were compared with 18 photoemission values from three groups, mostly of simple oxides on GaN. A change of insulator within one group's values was 0.63 eV off, against 1.03 eV for predicting no change, but among the metal oxides alone it was hardly better than predicting no change. Barriers for electrons failed the same check (1.6 eV off, no better than no change), and oxynitrides, the interface's own dipole and the other properties are unchecked.", "properties": {"barrier for holes": {"bar": "missed, with an error in a change of 0.63 eV, where 0.5 was allowed and predicting no change gives 1.03", "least_change_taken_as_resolved": "0.65 eV"}}, "failed": {"barrier for electrons": "an error in a change of 1.63 eV, against a bar of 0.50 and 1.60 for predicting no change"}}, "known_limit": "Against 12 measured cases on GaN and SiC, ten of this method's conduction edges were within about 0.8 eV, as often high as low. MgO's was about 3 eV too low, and that of an oxide of Al and Ti 1.5 eV too high. So a change in the barrier for electrons between insulators was no better than predicting none. Where our DFT code holds a lanthanide's 4f shell in the core, it uses pslibrary's PAW files with an added f projector. That projector was set by agreement with VASP, so a repeat in VASP isn't wholly independent.", "caveats": ["The learned potential treated Sm as Y. DFT has Sm with its 4f shell in the core, so the edges leave out any 4f levels.", "By our own rule, a cell is partly crystallised if its cations' strongest Bragg peak is over half a perfect crystal's. Glassy ones have 0.15 to 0.4 of it, and some lie between.", "The hybrid's gaps of these glasses can miss those of real films by about 2 eV either way. Silica's is 9.9 eV against a measured 8.9 (Afanas'ev and Stesmans, 2000), and MgO's barriers on GaN are 2.3 eV for holes and 0.1 for electrons, against a measured 1.2 and 2.8 (Supardan and colleagues, 2019)."], "quench_ps": 14.4, "partly_crystallised": false, "density_g_cm3": 7.69, "optical_permittivity_zz": 4.077, "gap_ev": {"r2scan": 4.117, "hse06": 5.205, "dielectric_dependent_pbe0": 5.929, "dielectric_dependent_pbe0_with_vibrations": 5.644}, "cations": {"Sm": {"anions_around": 7.5, "median_bond_angstrom": 2.41}, "Ta": {"anions_around": 5.688, "median_bond_angstrom": 1.979}}, "largest_force_left_ev_angstrom": 0.05, "structure_from_learned_potential": {"lattice_angstrom": [[11.074, 0.0, 0.0], [0.0, 11.074, 0.0], [0.0, 0.0, 11.074]], "sites_fractional": [["O", 0.939, 0.1656, 0.7033], ["O", 0.3916, 0.3114, 0.0967], ["Sm", 0.662, 0.8814, 0.8052], ["Sm", 0.2423, 0.2242, 0.6308], ["O", 0.9762, 0.2432, 0.4703], ["O", 0.8954, 0.7789, 0.8587], ["O", 0.3986, 0.0948, 0.9746], ["O", 0.538, 0.4735, 0.5093], ["Ta", 0.7406, 0.135, 0.9341], ["Sm", 0.2367, 0.9861, 0.3999], ["O", 0.5602, 0.4432, 0.944], ["Ta", 0.0587, 0.1873, 0.027], ["O", 0.5249, 0.6303, 0.1124], ["Sm", 0.7578, 0.7074, 0.4971], ["O", 0.6782, 0.9082, 0.3645], ["O", 0.0158, 0.0025, 0.3832], ["Sm", 0.9909, 0.4859, 0.1884], ["O", 0.3425, 0.5472, 0.0124], ["O", 0.1069, 0.6433, 0.7674], ["O", 0.3629, 0.6243, 0.5453], ["Ta", 0.2248, 0.6919, 0.6414], ["O", 0.4873, 0.9575, 0.1601], ["O", 0.6828, 0.7067, 0.9204], ["Ta", 0.818, 0.7408, 0.0251], ["Ta", 0.7193, 0.2684, 0.2627], ["O", 0.2259, 0.8225, 0.9955], ["Sm", 0.5547, 0.7928, 0.2306], ["O", 0.6247, 0.3993, 0.1878], ["O", 0.8985, 0.7808, 0.3701], ["O", 0.3601, 0.1199, 0.7397], ["O", 0.8541, 0.593, 0.08], ["O", 0.7785, 0.2925, 0.8228], ["Sm", 0.2546, 0.2992, 0.2725], ["Ta", 0.5822, 0.9598, 0.4918], ["Ta", 0.4477, 0.5827, 0.4007], ["O", 0.5638, 0.1189, 0.545], ["O", 0.8962, 0.1978, 0.9902], ["Sm", 0.7014, 0.4815, 0.7972], ["O", 0.5639, 0.3451, 0.7005], ["O", 0.184, 0.8751, 0.2273], ["Ta", 0.0057, 0.4204, 0.4994], ["Ta", 0.9512, 0.3235, 0.7659], ["Sm", 0.4688, 0.2371, 0.8573], ["Ta", 0.9338, 0.6647, 0.744], ["O", 0.8611, 0.3847, 0.6195], ["O", 0.1109, 0.5542, 0.0513], ["O", 0.1734, 0.7877, 0.4844], ["O", 0.2887, 0.1076, 0.2098], ["O", 0.9687, 0.8356, 0.0874], ["O", 0.7776, 0.626, 0.6788], ["O", 0.431, 0.9213, 0.4374], ["O", 0.3754, 0.6966, 0.2935], ["O", 0.5472, 0.5853, 0.7369], ["O", 0.6391, 0.8476, 0.6072], ["Ta", 0.115, 0.9214, 0.0839], ["Sm", 0.8598, 0.9496, 0.2549], ["O", 0.4013, 0.4487, 0.2977], ["O", 0.6118, 0.187, 0.0235], ["Ta", 0.9762, 0.0855, 0.5244], ["O", 0.9214, 0.4997, 0.821], ["O", 0.7655, 0.1135, 0.2177], ["O", 0.8103, 0.0429, 0.5418], ["O", 0.299, 0.1813, 0.4351], ["O", 0.136, 0.0567, 0.582], ["O", 0.0232, 0.064, 0.1467], ["O", 0.1054, 0.5719, 0.5417], ["O", 0.3401, 0.3701, 0.7866], ["O", 0.1489, 0.0527, 0.9572], ["O", 0.1106, 0.3066, 0.131], ["O", 0.6985, 0.282, 0.4295], ["O", 0.8611, 0.3478, 0.2338], ["O", 0.7385, 0.8132, 0.1535], ["O", 0.4826, 0.8533, 0.8589], ["O", 0.322, 0.5949, 0.7592], ["O", 0.3394, 0.3784, 0.5507], ["Sm", 0.2409, 0.6722, 0.1421], ["Ta", 0.0374, 0.698, 0.4261], ["O", 0.5297, 0.197, 0.2711], ["O", 0.0862, 0.3013, 0.8828], ["O", 0.2606, 0.8369, 0.7023], ["Sm", 0.49, 0.2808, 0.4484], ["O", 0.096, 0.6385, 0.2805], ["Sm", 0.7293, 0.2131, 0.6234], ["Sm", 0.1932, 0.4894, 0.8885], ["Ta", 0.4436, 0.1149, 0.1392], ["Sm", 0.3165, 0.9628, 0.8494], ["O", 0.597, 0.6654, 0.384], ["O", 0.9528, 0.7504, 0.5969], ["O", 0.1019, 0.4025, 0.3608], ["O", 0.9087, 0.551, 0.4325], ["Sm", 0.4756, 0.6626, 0.9051], ["O", 0.7661, 0.9714, 0.9565], ["O", 0.0868, 0.367, 0.6538], ["Ta", 0.493, 0.4557, 0.0991], ["Ta", 0.4329, 0.4705, 0.667], ["O", 0.6531, 0.096, 0.789]]}, "structure_after_r2scan": {"lattice_angstrom": [[11.304, -0.051, 0.132], [-0.051, 11.154, 0.151], [0.132, 0.151, 10.837]], "sites_fractional": [["O", 0.9406, 0.1704, 0.7331], ["O", 0.3882, 0.315, 0.082], ["Sm", 0.6977, 0.9109, 0.7971], ["Sm", 0.2226, 0.2228, 0.6504], ["O", 0.9313, 0.2275, 0.5027], ["O", 0.8999, 0.7754, 0.8411], ["O", 0.4063, 0.0973, 0.9769], ["O", 0.5162, 0.4555, 0.478], ["Ta", 0.7491, 0.1507, 0.9811], ["Sm", 0.2339, 0.9777, 0.3989], ["O", 0.557, 0.4519, 0.9351], ["Ta", 0.0775, 0.1863, 0.0363], ["O", 0.5029, 0.6435, 0.0966], ["Sm", 0.7582, 0.7046, 0.479], ["O", 0.6887, 0.9041, 0.3691], ["O", 0.9857, 0.0027, 0.3933], ["Sm", 0.9871, 0.4766, 0.1998], ["O", 0.341, 0.5474, 0.9913], ["O", 0.125, 0.6977, 0.7566], ["O", 0.359, 0.6119, 0.5256], ["Ta", 0.2474, 0.7114, 0.6311], ["O", 0.5034, 0.9885, 0.179], ["O", 0.6945, 0.6952, 0.9056], ["Ta", 0.8268, 0.7267, 0.0109], ["Ta", 0.6869, 0.2749, 0.2477], ["O", 0.2358, 0.8209, 0.9855], ["Sm", 0.5552, 0.803, 0.2107], ["O", 0.5971, 0.4207, 0.1996], ["O", 0.911, 0.7663, 0.341], ["O", 0.3766, 0.1318, 0.7254], ["O", 0.8595, 0.5804, 0.0698], ["O", 0.7752, 0.3045, 0.8579], ["Sm", 0.2567, 0.3069, 0.3019], ["Ta", 0.5794, 0.9367, 0.497], ["Ta", 0.4484, 0.5831, 0.3767], ["O", 0.5862, 0.0813, 0.5751], ["O", 0.9201, 0.2198, 0.985], ["Sm", 0.709, 0.4915, 0.7909], ["O", 0.561, 0.3376, 0.6786], ["O", 0.1728, 0.8705, 0.221], ["Ta", 0.9818, 0.4099, 0.5217], ["Ta", 0.9478, 0.3176, 0.8047], ["Sm", 0.4822, 0.2512, 0.863], ["Ta", 0.9535, 0.669, 0.7212], ["O", 0.8471, 0.3851, 0.6487], ["O", 0.1134, 0.5484, 0.0567], ["O", 0.1714, 0.7786, 0.4832], ["O", 0.2794, 0.1121, 0.2134], ["O", 0.9743, 0.8246, 0.0666], ["O", 0.8008, 0.6232, 0.6644], ["O", 0.4305, 0.9253, 0.4362], ["O", 0.3803, 0.7221, 0.2996], ["O", 0.5491, 0.5752, 0.7052], ["O", 0.6276, 0.8204, 0.6101], ["Ta", 0.1175, 0.9112, 0.0683], ["Sm", 0.8586, 0.9494, 0.2309], ["O", 0.3654, 0.4879, 0.2564], ["O", 0.605, 0.2142, 0.0529], ["Ta", 0.9642, 0.0661, 0.5474], ["O", 0.9559, 0.5083, 0.8175], ["O", 0.7614, 0.1284, 0.1753], ["O", 0.8172, 0.0089, 0.6174], ["O", 0.2878, 0.1645, 0.453], ["O", 0.1202, 0.0428, 0.5975], ["O", 0.0204, 0.0527, 0.1364], ["O", 0.0629, 0.571, 0.5697], ["O", 0.3413, 0.3743, 0.7779], ["O", 0.1644, 0.0543, 0.9573], ["O", 0.1111, 0.2991, 0.1512], ["O", 0.6861, 0.253, 0.4192], ["O", 0.8255, 0.3553, 0.2216], ["O", 0.745, 0.8003, 0.1396], ["O", 0.5119, 0.8699, 0.8636], ["O", 0.3257, 0.5948, 0.7427], ["O", 0.324, 0.3691, 0.5404], ["Sm", 0.2552, 0.6622, 0.1445], ["Ta", 0.0326, 0.6868, 0.425], ["O", 0.4963, 0.2196, 0.2842], ["O", 0.1065, 0.2961, 0.8871], ["O", 0.3257, 0.8422, 0.6736], ["Sm", 0.482, 0.2389, 0.491], ["O", 0.1148, 0.6149, 0.2974], ["Sm", 0.7385, 0.209, 0.6385], ["Sm", 0.1841, 0.4982, 0.8751], ["Ta", 0.4338, 0.1312, 0.1436], ["Sm", 0.3403, 0.9671, 0.8428], ["O", 0.5971, 0.6627, 0.3654], ["O", 0.9494, 0.771, 0.5762], ["O", 0.084, 0.3763, 0.3898], ["O", 0.9054, 0.542, 0.4236], ["Sm", 0.482, 0.6718, 0.8781], ["O", 0.7897, 0.9899, 0.9744], ["O", 0.0714, 0.364, 0.6655], ["Ta", 0.4764, 0.4645, 0.0881], ["Ta", 0.4264, 0.4683, 0.6483], ["O", 0.6585, 0.1146, 0.8305]]}, "run_times": ["r²SCAN and HSE06 on the channel's crystal in our DFT code (8 atoms): 8 s on 16 vCPUs (Intel Xeon).", "melt, quench and vibrations of the glass with PET-MAD, 6 runs (96 atoms): 1,898 to 2,671 s each on 4 vCPUs (AMD EPYC, Intel Xeon).", "r²SCAN relaxation of the glass in our DFT code, 6 runs (96 atoms): 141 to 667 s each on 16 vCPUs (AMD EPYC, Intel Xeon).", "levels of the glass in our DFT code, once with HSE06 and twice with dielectric-dependent PBE0, 6 runs (96 atoms): 195 to 432 s each on 16 vCPUs (AMD EPYC, Intel Xeon).", "melt and quench of the insulator on the channel with PET-MAD, 10 runs (270 atoms): 697 to 2,764 s each on 16 vCPUs (AMD EPYC, Intel Xeon).", "r²SCAN relaxation of the stack in our DFT code, 10 runs (366 atoms): 215 to 384 s each on 16 vCPUs (AMD EPYC, Intel Xeon)."]}